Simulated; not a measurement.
{"formula": "Zr(HPO4)2", "space_group": "I4_1cd", "property": "effective masses", "method": {"name": "r²SCAN without spin–orbit coupling or phonons, as the bare bands' conductivity masses, averaged over each edge's carriers at 300 K", "program": "The DFT code and BoltzTraP2 26.3.1", "known_error": "We have no test on bands as narrow as its holes', whose masses depend strongly on the functional, and whose real carriers often hop as small polarons, while in our tests the electrons' masses of 12 semiconductors were 8% off HSE06's."}, "notes": ["A carrier's mass is the harmonic mean over directions.", "The distance to the next band is the least at one k-point, among the states within 0.1 eV of the edge.", "Coordinates of k are in the reciprocal axes of the conventional cell.", "The remaining notes are on the crystal's structure and ground state.", "The gap in r²SCAN is typically 20 to 30% too narrow, by our tests."], "values": {"electron_mass_mₑ": 1.7, "electron_masses_by_direction_mₑ": {"in the ab plane": 1.9, "along c": 1.4}, "electron_density_of_states_mass_mₑ": 1.6, "effective_density_of_conduction_states_at_300_K_per_cm3": 4.9e+19, "conduction_bottom_at": "Γ", "distance_to_the_next_conduction_band_eV": 0.04, "hole_mass_mₑ": 4.6, "hole_masses_by_direction_mₑ": {"in the ab plane": 45, "along c": 1.7}, "hole_density_of_states_mass_mₑ": 11, "effective_density_of_valence_states_at_300_K_per_cm3": 9e+20, "valence_top_at": "zone-boundary point k = (1, 0, 0)", "distance_to_the_next_valence_band_eV": 0.0}, "structure": {"cell": {"a": 11.334, "c": 10.802}, "sites": [["Zr", "8a", 0, 0, 0], ["H", "16b", 0.2065, 0.2366, 0.3417], ["P", "16b", 0.0393, 0.1963, 0.2528], ["O", "16b", 0.0053, 0.1293, 0.865], ["O", "16b", 0.0173, 0.3177, 0.7475], ["O", "16b", 0.0199, 0.1293, 0.1333], ["O", "16b", 0.1789, 0.21, 0.261]], "relaxed_in": "r²SCAN", "starting_structure": "a measured one from the Crystallography Open Database"}, "ground_state": {"method": "r²SCAN", "program": "dft", "energy_above_hull_meV_per_atom": 2, "magnetic_order": "none"}, "notes_on_the_results": {"notes": ["Two bands meet at the valence top, to within 5 meV."]}, "run_times": {"this_property": ["r²SCAN single point with band energies, 5 runs (52 atoms, 3×3×3 k-mesh): from 19 s (bands at 13 k-points) to 3.0 min (bands at 320 k-points) on 16 vCPUs (AMD EPYC), summing to 8.2 min.", "BoltzTraP2, band interpolation and Boltzmann transport (52 atoms, 16 bands, 148 irreducible k-points): 5 s on 4 vCPUs (AMD EPYC).", "Together these used 2.2 vCPU-hours."]}}